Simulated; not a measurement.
{"formula": "YVSe4", "space_group": "P-1", "property": "spin–orbit splittings at the band edges", "method": {"name": "r²SCAN with spin–orbit coupling", "program": "dft", "known_error": "In our tests on 11 semiconductors with no atom heavier than tellurium, r²SCAN's split-off energies were typically 5% under the measured ones (in Carrier and Wei, arXiv:cond-mat/0403409), while its gaps are usually too narrow, and its spin splittings have had only one test against measurement (Sakano et al., arXiv:1205.3005)."}, "notes": ["The bands, and so the gap, were made self-consistent with spin–orbit coupling, with no atom moved.", "The crystal has an inversion, which with time reversal keeps every level twofold, so no band's spins are split.", "Coordinates of k are in the reciprocal axes of the conventional cell.", "The remaining notes are on the crystal's structure and ground state.", "The gap in r²SCAN+rVV10 is typically 20 to 30% too narrow, by our tests."], "values": {"r²SCAN_gap_without_the_coupling_eV": 1.13, "r²SCAN_gap_with_the_coupling_eV": 1.12, "valence_top_at": "near k = (−0.46, 0.02, 0.15)", "conduction_bottom_at": "zone-boundary point k = (0, 0, 0.5)", "valence_spin_splitting_meV": 0, "valence_spin_splitting_coefficient_α_eV_Å": 0, "conduction_spin_splitting_meV": 0, "conduction_spin_splitting_coefficient_α_eV_Å": 0}, "structure": {"cell": {"a": 6.688, "b": 6.987, "c": 7.163, "alpha": 85.69, "beta": 90.3, "gamma": 81.68}, "sites": [["Y", "2i", 0.2033, 0.1986, 0.0611], ["V", "2i", 0.2982, 0.7641, 0.8056], ["Se", "2i", 0.0749, 0.038, 0.7288], ["Se", "2i", 0.1039, 0.5242, 0.7706], ["Se", "2i", 0.4006, 0.7784, 0.1067], ["Se", "2i", 0.4362, 0.2524, 0.3828]], "relaxed_in": "r²SCAN+rVV10", "starting_structure": "a calculated one from the Open Quantum Materials Database"}, "ground_state": {"method": "r²SCAN+rVV10", "program": "dft", "energy_above_hull_meV_per_atom": 119, "magnetic_order": "none"}, "notes_on_the_results": {"notes": ["Without the coupling, neither edge is a threefold level that lies clear of the other bands, so no split-off energy is given."]}, "run_times": {"this_property": ["r²SCAN single point (12 atoms, 36 k-points): 11 s on 4 vCPUs (AMD EPYC).", "r²SCAN single point (12 atoms, 140 k-points): 14 s on 16 vCPUs (AMD EPYC).", "r²SCAN single point with band energies, 2 runs (12 atoms, 36 k-points): 11 s (bands at 67 k-points) and 17 s (bands at 130 k-points) on 16 vCPUs (AMD EPYC).", "r²SCAN single point with band energies (12 atoms, 36 k-points, bands at 15 k-points): 17 s on 4 vCPUs (AMD EPYC).", "r²SCAN+SOC single point with band energies (12 atoms, 36 k-points, with a search for the band edges over many further k-points): 21 s on 16 vCPUs (AMD EPYC).", "Together these used 19 vCPU-minutes."]}}